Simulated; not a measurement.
{"formula": "Ba2HgS5", "space_group": "Pnma", "property": "relaxed structure and ground state", "method": {"name": "r²SCAN", "program": "VASP 6.6.1", "in_general": "The crystal is relaxed with density functional theory in VASP, a plane-wave PAW code, using r²SCAN, a meta-GGA functional, with spin. DFT starts from a learned potential's guess (PET-MAD or PET-OMat) where that lies near the starting structure, and from the starting structure too where the guess goes far. A few collinear magnetic orders are tried wherever a moment survives, and the relaxation keeps the starting symmetry unless such an order lowers it. All this is at 0 K, for perfectly ordered crystals, without zero-point energy, spin–orbit coupling, a Hubbard U or long-range dispersion forces. VASP gives the energies, forces and stresses, and our own optimiser moves the atoms and the cell, with the stress corrected for the finite cutoff."}, "structure": {"cell": {"a": 12.241, "b": 8.725, "c": 8.423}, "sites": [["Ba", "8d", 0.1886, 0.0061, 0.1431], ["Hg", "4c", 0.4912, 0.25, 0.9864], ["S", "4c", 0.1763, 0.25, 0.4438], ["S", "4c", 0.3064, 0.25, 0.91], ["S", "4c", 0.4725, 0.25, 0.4303], ["S", "8d", 0.0678, 0.5525, 0.8052]], "relaxed_in": "r²SCAN", "starting_structure": "a measured one from the Crystallography Open Database", "before_relaxation": {"space_group": "Pnma", "cell": {"a": 12.19, "b": 8.677, "c": 8.371}, "sites": [["Ba", "8d", 0.1895, 0.0067, 0.1435], ["Hg", "4c", 0.491, 0.25, 0.9878], ["S", "4c", 0.177, 0.25, 0.4436], ["S", "4c", 0.3062, 0.25, 0.9091], ["S", "4c", 0.4736, 0.25, 0.4327], ["S", "8d", 0.0674, 0.5513, 0.8046]]}}, "values": {"volume_Å3_per_atom": 28.11, "density_g_per_cm3": 4.69, "formation_energy_eV_per_atom": -1.364, "cohesive_energy_eV_per_atom": 3.76, "band_gap_eV": 1.95, "least_direct_gap_eV": 1.95, "magnetic_order": "none"}, "measured": ["Measured at an unlisted temperature: a = 12.190 Å, b = 8.677 Å and c = 8.371 Å (Islam et al., Inorganic Chemistry, 2014; COD 4338118). The relaxed volume is 1.6% larger. In the measured cell, the relaxed fractional coordinates put every atom within 0.03 Å of its measured place."], "notes_on_the_results": {"notes": ["Relaxed Ba₂HgS₅: space group Pnma, 32 atoms in the primitive cell, 28.11 Å³ per atom, 4.69 g/cm³", "Neighbours: Ba has 9 S at 3.17 to 3.48 Å. Hg has 2 S at 2.34 and 2.35 Å (179° apart) [2 more S at 3.27 Å]. S1 has 1 Hg at 2.34 Å and 4 Ba (2 at 3.25 and 2 at 3.31 Å). S2 has 1 Hg at 2.35 Å and 4 Ba (2 at 3.17 and 2 at 3.24 Å). S3 has 2 S at 2.08 Å (112° apart) and 4 Ba (2 at 3.45 and 2 at 3.48 Å). S4 has 1 S at 2.08 Å and 3 Ba (1 at 3.19, 1 at 3.25 and 1 at 3.30 Å).", "Formation energy: −1.364 eV per atom, from bcc Ba (space group Im-3m), solid Hg (space group R-3m) and orthorhombic S₈ (space group Fddd).", "Magnetism: no moments survive from a start with parallel spins.", "Band gap (r²SCAN): 1.95 eV, direct, at a point near k = (0, 0, 0.42). Here k is in the reciprocal axes of the conventional cell."]}, "run_times": {"this_calculation": ["The learned potential PET-MAD, first guess at the structure, which DFT may not use (32 atoms): 11 s on 4 vCPUs (AMD EPYC).", "VASP, r²SCAN single point, 2 runs (32 atoms): 7.3 min (24 k-points) and 7.7 min (8 k-points, spin-polarised, light settings) on 16 vCPUs (AMD EPYC).", "The learned potential PET-OMat, finite-difference Hessian to precondition DFT's relaxation (32 atoms): 12 s on 4 vCPUs (AMD EPYC).", "VASP, r²SCAN relaxation (32 atoms, 8 k-points, 3 steps): 12 min on 16 vCPUs (AMD EPYC).", "VASP, r²SCAN single point with band energies (32 atoms, 18 k-points, bands at 59 k-points): 32 min on 16 vCPUs (AMD EPYC).", "Together these used 16 vCPU-hours."]}}